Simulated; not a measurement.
{"material": "amorphous Ga₂Hf₂O₇ on Si₃Ge", "family": "amorphous insulators on silicon, germanium and other cubic channels", "design": {"channel": "Si3Ge", "host": "Hf", "guest": "Ga", "share": 0.5, "nitrogen": 0}, "what": "one periodic stack of amorphous Ga₂Hf₂O₇ and Si₃Ge(001), with two interfaces", "formula": "Ga22Hf22Ge24O93Si64", "method": "A stack is periodic, with two abrupt interfaces on Si₃Ge(001), and has no native oxide, interlayer, hydrogen or fixed charge. The insulator has just enough extra anions to take the electrons of the faces' cut bonds. The channel is an unstrained, ordered cell of eight atoms, and not a random alloy. The insulator was melted and quenched between the faces by the learned potential PET-MAD, with every mass set to 25 u, under restraints that keep the channel whole, its back bonds free of anions, the anions apart and the film unpolarised. Then r²SCAN relaxed it for up to about eight steps at one k-point, with the channel's inner planes held, and lined up the two sides by the potentials at their atoms. The insulator's edges are medians over 6 cells of the glass alone, which PET-MAD quenched and r²SCAN relaxed. They are from PBE0 with 1/ε∞ of exact exchange, in one snapshot of PET-MAD's zero-point and 300 K vibrations. The channel's edges are HSE06's at r²SCAN's lattice, with the valence edge raised as spin–orbit coupling raises r²SCAN's. The code is our DFT code, but for the channel's lattice and spin–orbit shift and the glass's ε∞, which are VASP's.", "check_against_measurements": {"summary": "This method failed its check, against internal photoemission from one group on 12 channels and photoemission from seven groups on silicon. Between channels, a change in the insulator's conduction edge over the channel's valence edge was 0.68 eV off (root mean square), where 0.5 was allowed and predicting no change gives 0.70. A change of insulator was 0.69 eV off for electrons, against 0.64, and 0.87 for holes, against 0.92. Without silica, both were about twice as far off as predicting no change. Against internal photoemission, the conduction edges of insulators other than silica lay 0.5 eV too low on silicon, on average, and 0.5 eV too high on germanium. Barriers for holes were 0.7 eV too high on average, and Al₂O₃'s and HfO₂'s on silicon 0.9 to 2.3 eV too high. Nine of the alloy channels weren't compared, SiGe among them. The channel's gap, which the barrier for electrons subtracts, is unchecked, as are the density, the permittivity and the bonds.", "properties": {}}, "caveats": ["The potential feels no long-range field, and it sets where the ions near the interface end up, and so the interface's dipole. Melting eight pairs again in r²SCAN moved their mean barriers by up to 0.7 eV, and the standard errors leave that out.", "A stack has a gap if r²SCAN gives it over 0.3 eV at its one k-point. The others are averaged in, and the mean is unsound if they are the majority.", "By our own rule, a cell is partly crystallised if its cations' strongest Bragg peak is over half a perfect crystal's. Glassy ones have 0.15 to 0.4 of it, and some lie between.", "The hybrid's gaps of these glasses can miss those of real films by about 2 eV either way. Silica's is 9.9 eV against a measured 8.9 (Afanas'ev and Stesmans, 2000)."], "against_photoemission": "This very pair wasn't compared. In the check's Al₂Hf₂O₇ on Si, the insulator's conduction edge over the channel's valence edge is 0.76 eV below one group's measured value, and the barrier for holes is 1.77 eV above one group's measured value. In the check's HfO₂ on Si, the insulator's conduction edge over the channel's valence edge is 0.65 eV below the median of 3 series of measurements (whose values span 0.1 eV), and the barrier for holes is 1.12 eV above the median of 6 series of measurements (whose values span 0.6 eV). In the check's Hf₀.₇Si₀.₃O₂ on Si, the insulator's conduction edge over the channel's valence edge is 0.37 eV below the median of 2 series of measurements (whose values span 0.5 eV), and the barrier for holes is 1.20 eV above the median of 2 series of measurements (whose values span 0.6 eV). In the check's Hf₀.₉Si₀.₁O₂ on Si, the insulator's conduction edge over the channel's valence edge is 0.25 eV below one group's measured value, and the barrier for holes is 0.63 eV above one group's measured value. This design may miss by another amount.", "this_stack": {"electron_barrier_ev": 0.872, "hole_barrier_ev": 3.81, "r2scan_gap_at_one_k_point_ev": 1.057}, "mean_of_all_stacks": {"electron_barrier_ev": 1.142, "hole_barrier_ev": 3.539, "percent_with_a_gap": 60.0}, "partly_crystallised": false, "strongest_bragg_peak_of_the_cations": 0.224, "mean_atom_of_the_channel_faces": {"bonds_to_insulator_anions": 2.0, "bonds_to_insulator_cations": 0.0, "bonds_along_the_face": 0.0, "share_with_under_four_bonds": 0.0}, "largest_force_left_ev_angstrom": 0.076, "quench_ps": 14.1, "structure_from_learned_potential": {"lattice_angstrom": [[10.99, 0.0, 0.0], [0.0, 10.99, 0.0], [0.0, 0.0, 30.548]], "sites_fractional": [["Si", 0.0233, 0.0353, 0.456], ["Si", 0.2457, 0.2236, 0.461], ["Si", 0.0115, 0.5334, 0.4556], ["Si", 0.231, 0.7276, 0.4568], ["Si", 0.5228, 0.0217, 0.447], ["Si", 0.7397, 0.2187, 0.4536], ["Si", 0.5231, 0.543, 0.4507], ["Si", 0.7375, 0.729, 0.441], ["Ge", 0.127, 0.3736, 0.4159], ["Si", 0.3764, 0.1307, 0.4069], ["Ge", 0.1235, 0.8777, 0.4125], ["Si", 0.3748, 0.6352, 0.406], ["Ge", 0.6243, 0.374, 0.4126], ["Si", 0.8855, 0.1312, 0.4062], ["Ge", 0.6224, 0.875, 0.4024], ["Si", 0.883, 0.6227, 0.4015], ["Si", 0.006, 0.2576, 0.3622], ["Ge", 0.2514, 0.9996, 0.3624], ["Si", 0.0043, 0.7556, 0.3606], ["Ge", 0.2491, 0.4982, 0.3633], ["Si", 0.5005, 0.2544, 0.3619], ["Ge", 0.7571, 0.0035, 0.3601], ["Si", 0.4966, 0.7516, 0.3585], ["Ge", 0.7494, 0.4945, 0.3608], ["Si", 0.1236, 0.1264, 0.3148], ["Si", 0.3764, 0.3736, 0.3148], ["Si", 0.1236, 0.6264, 0.3148], ["Si", 0.3764, 0.8736, 0.3148], ["Si", 0.6236, 0.1264, 0.3148], ["Si", 0.8764, 0.3736, 0.3148], ["Si", 0.6236, 0.6264, 0.3148], ["Si", 0.8764, 0.8736, 0.3148], ["Si", 0.9986, 0.0014, 0.2708], ["Si", 0.2514, 0.2486, 0.2708], ["Si", 0.9986, 0.5014, 0.2708], ["Si", 0.2514, 0.7486, 0.2708], ["Si", 0.4986, 0.0014, 0.2708], ["Si", 0.7514, 0.2486, 0.2708], ["Si", 0.4986, 0.5014, 0.2708], ["Si", 0.7514, 0.7486, 0.2708], ["Ge", 0.1236, 0.3736, 0.2258], ["Si", 0.3764, 0.1264, 0.2258], ["Ge", 0.1236, 0.8736, 0.2258], ["Si", 0.3764, 0.6264, 0.2258], ["Ge", 0.6236, 0.3736, 0.2258], ["Si", 0.8764, 0.1264, 0.2258], ["Ge", 0.6236, 0.8736, 0.2258], ["Si", 0.8764, 0.6264, 0.2258], ["Si", 0.9986, 0.2486, 0.1799], ["Ge", 0.2514, 0.0014, 0.1799], ["Si", 0.9986, 0.7486, 0.1799], ["Ge", 0.2514, 0.5014, 0.1799], ["Si", 0.4986, 0.2486, 0.1799], ["Ge", 0.7514, 0.0014, 0.1799], ["Si", 0.4986, 0.7486, 0.1799], ["Ge", 0.7514, 0.5014, 0.1799], ["Si", 0.1236, 0.1264, 0.1349], ["Si", 0.3764, 0.3736, 0.1349], ["Si", 0.1236, 0.6264, 0.1349], ["Si", 0.3764, 0.8736, 0.1349], ["Si", 0.6236, 0.1264, 0.1349], ["Si", 0.8764, 0.3736, 0.1349], ["Si", 0.6236, 0.6264, 0.1349], ["Si", 0.8764, 0.8736, 0.1349], ["Si", 0.0026, 0.9969, 0.0904], ["Si", 0.2594, 0.2413, 0.0893], ["Si", 0.0015, 0.4942, 0.0912], ["Si", 0.252, 0.7521, 0.0918], ["Si", 0.5027, 0.9973, 0.0883], ["Si", 0.754, 0.249, 0.0891], ["Si", 0.5097, 0.4895, 0.0927], ["Si", 0.755, 0.7488, 0.0903], ["Ge", 0.1278, 0.3649, 0.047], ["Si", 0.3841, 0.1194, 0.04], ["Ge", 0.125, 0.8709, 0.0436], ["Si", 0.3906, 0.6257, 0.0557], ["Ge", 0.6268, 0.3688, 0.0411], ["Si", 0.8872, 0.1269, 0.0463], ["Ge", 0.6342, 0.8726, 0.0426], ["Si", 0.8828, 0.6239, 0.0472], ["Si", 0.026, 0.2259, 0.9999], ["Ge", 0.236, 0.0053, 0.9919], ["Si", 0.0286, 0.7166, 0.0021], ["Ge", 0.2527, 0.5165, 0.0121], ["Si", 0.5312, 0.2195, 0.9947], ["Ge", 0.7566, 0.0178, 0.9959], ["Si", 0.518, 0.7217, 0.0063], ["Ge", 0.7383, 0.5271, 0.9976], ["Hf", 0.7357, 0.9871, 0.7865], ["Hf", 0.7875, 0.6312, 0.7579], ["Ga", 0.9615, 0.648, 0.9083], ["O", 0.5132, 0.5237, 0.6667], ["Hf", 0.171, 0.5121, 0.6], ["O", 0.1376, 0.9096, 0.7214], ["O", 0.8626, 0.4577, 0.768], ["O", 0.8079, 0.7401, 0.8855], ["O", 0.151, 0.8492, 0.8146], ["O", 0.1418, 0.087, 0.8125], ["O", 0.8357, 0.2009, 0.8868], ["O", 0.9552, 0.9922, 0.5005], ["Hf", 0.9559, 0.9644, 0.7138], ["Ga", 0.1999, 0.8333, 0.5577], ["Ga", 0.7188, 0.9174, 0.6638], ["Ga", 0.5196, 0.6846, 0.6869], ["Hf", 0.2359, 0.6898, 0.8323], ["O", 0.4934, 0.8203, 0.5633], ["O", 0.3308, 0.0088, 0.6672], ["O", 0.0166, 0.9195, 0.8812], ["Hf", 0.5644, 0.7297, 0.8055], ["O", 0.4015, 0.6456, 0.8008], ["Hf", 0.4237, 0.4504, 0.7941], ["O", 0.58, 0.0914, 0.7711], ["Hf", 0.9394, 0.8193, 0.8287], ["O", 0.3154, 0.4758, 0.9619], ["O", 0.7655, 0.9533, 0.7214], ["O", 0.3506, 0.437, 0.7301], ["Ga", 0.9553, 0.2853, 0.6218], ["O", 0.5748, 0.911, 0.8171], ["O", 0.0494, 0.5039, 0.9219], ["O", 0.3061, 0.3019, 0.7994], ["O", 0.5763, 0.9123, 0.9144], ["O", 0.7895, 0.2389, 0.5028], ["Ga", 0.2633, 0.856, 0.6799], ["Hf", 0.898, 0.2903, 0.7373], ["O", 0.7065, 0.9281, 0.5605], ["O", 0.3385, 0.4588, 0.5694], ["O", 0.76, 0.795, 0.7946], ["O", 0.8508, 0.648, 0.6998], ["O", 0.4736, 0.9714, 0.493], ["O", 0.8116, 0.7915, 0.4806], ["O", 0.6715, 0.5821, 0.8139], ["Hf", 0.1876, 0.9891, 0.8755], ["O", 0.7856, 0.5089, 0.6242], ["O", 0.878, 0.5361, 0.864], ["O", 0.6174, 0.6323, 0.9822], ["O", 0.3471, 0.0253, 0.7649], ["O", 0.8954, 0.8869, 0.6539], ["Hf", 0.2224, 0.0852, 0.6175], ["O", 0.0082, 0.3519, 0.8515], ["O", 0.0547, 0.6828, 0.8581], ["O", 0.7125, 0.383, 0.8767], ["O", 0.1353, 0.1258, 0.4705], ["Ga", 0.6102, 0.2396, 0.7446], ["Hf", 0.6953, 0.5661, 0.8782], ["O", 0.0634, 0.163, 0.6194], ["O", 0.2517, 0.9886, 0.5651], ["O", 0.1861, 0.5298, 0.8091], ["O", 0.2832, 0.7623, 0.5066], ["O", 0.5601, 0.3264, 0.6276], ["O", 0.2637, 0.9531, 0.936], ["O", 0.0868, 0.1396, 0.8912], ["O", 0.2336, 0.4482, 0.6522], ["O", 0.6043, 0.6881, 0.7404], ["Hf", 0.4254, 0.2868, 0.8884], ["O", 0.936, 0.947, 0.7792], ["O", 0.253, 0.2284, 0.6998], ["O", 0.1249, 0.626, 0.4683], ["O", 0.8042, 0.9722, 0.8519], ["O", 0.6969, 0.4248, 0.5535], ["Hf", 0.8632, 0.8674, 0.5334], ["Hf", 0.8468, 0.5215, 0.5583], ["O", 0.3329, 0.2316, 0.6109], ["O", 0.9502, 0.2905, 0.9615], ["O", 0.422, 0.7749, 0.9715], ["Ga", 0.6997, 0.2548, 0.5527], ["O", 0.9528, 0.6722, 0.7851], ["Hf", 0.4064, 0.6361, 0.5483], ["O", 0.7961, 0.2355, 0.6056], ["O", 0.4775, 0.2706, 0.9494], ["O", 0.5468, 0.172, 0.5537], ["O", 0.6328, 0.7777, 0.6492], ["Ga", 0.2209, 0.3334, 0.7447], ["O", 0.6391, 0.0479, 0.6441], ["O", 0.573, 0.3701, 0.7772], ["O", 0.9702, 0.1364, 0.7146], ["O", 0.5558, 0.6077, 0.5847], ["O", 0.7876, 0.1925, 0.7901], ["O", 0.4502, 0.5381, 0.4968], ["O", 0.1216, 0.1226, 0.9836], ["Ga", 0.3703, 0.1103, 0.7123], ["O", 0.3697, 0.7471, 0.6974], ["O", 0.5521, 0.6945, 0.8751], ["Ga", 0.64, 0.7606, 0.587], ["Hf", 0.0033, 0.506, 0.812], ["O", 0.949, 0.3747, 0.6773], ["Ga", 0.2173, 0.5059, 0.9157], ["O", 0.3545, 0.8933, 0.8543], ["Ga", 0.1862, 0.9699, 0.7742], ["O", 0.7913, 0.5109, 0.9418], ["O", 0.2472, 0.6776, 0.5832], ["Ga", 0.546, 0.9832, 0.5458], ["O", 0.9668, 0.7484, 0.9561], ["Ga", 0.6717, 0.2074, 0.6487], ["Ga", 0.3947, 0.2828, 0.5574], ["O", 0.0027, 0.4228, 0.5862], ["Hf", 0.4347, 0.8071, 0.9082], ["O", 0.0258, 0.8166, 0.5637], ["Ga", 0.91, 0.5375, 0.6629], ["O", 0.7973, 0.7012, 0.5664], ["O", 0.2501, 0.3554, 0.8873], ["O", 0.7347, 0.2594, 0.7038], ["O", 0.6354, 0.1137, 0.4583], ["O", 0.9356, 0.5168, 0.5012], ["Hf", 0.8983, 0.3739, 0.9062], ["O", 0.1539, 0.877, 0.6351], ["O", 0.3271, 0.1335, 0.8647], ["Hf", 0.3944, 0.3679, 0.6677], ["O", 0.3127, 0.26, 0.5062], ["O", 0.2881, 0.6571, 0.8928], ["O", 0.5577, 0.1791, 0.8536], ["Hf", 0.1586, 0.2529, 0.8413], ["Ga", 0.7167, 0.2406, 0.8442], ["Ga", 0.7333, 0.8889, 0.9009], ["O", 0.1457, 0.6304, 0.9947], ["O", 0.8226, 0.9848, 0.9418], ["O", 0.0688, 0.3384, 0.7698], ["Ga", 0.9248, 0.062, 0.8939], ["O", 0.4702, 0.4369, 0.8583], ["O", 0.6397, 0.6325, 0.4622], ["O", 0.0309, 0.6259, 0.632], ["Hf", 0.4548, 0.0482, 0.8211], ["Ga", 0.0117, 0.7923, 0.6247], ["O", 0.6413, 0.1276, 0.9832], ["O", 0.4896, 0.2226, 0.7009], ["Ga", 0.6201, 0.4813, 0.6177]]}, "structure_after_r2scan": {"lattice_angstrom": [[10.99, 0.0, 0.0], [0.0, 10.99, 0.0], [0.0, 0.0, 30.548]], "sites_fractional": [["Si", 0.0183, 0.0337, 0.452], ["Si", 0.2369, 0.2236, 0.4532], ["Si", 0.9979, 0.5356, 0.4536], ["Si", 0.219, 0.7281, 0.4531], ["Si", 0.511, 0.0254, 0.4447], ["Si", 0.7309, 0.219, 0.4517], ["Si", 0.5162, 0.5439, 0.45], ["Si", 0.7308, 0.7285, 0.4386], ["Ge", 0.1165, 0.3766, 0.4149], ["Si", 0.3705, 0.1314, 0.4026], ["Ge", 0.1173, 0.8781, 0.4097], ["Si", 0.3699, 0.6356, 0.4056], ["Ge", 0.6174, 0.3749, 0.4126], ["Si", 0.8785, 0.1321, 0.4054], ["Ge", 0.6142, 0.8757, 0.4027], ["Si", 0.8755, 0.6242, 0.3993], ["Si", 0.002, 0.2552, 0.3612], ["Ge", 0.2486, 0.9971, 0.36], ["Si", 0.0014, 0.753, 0.3591], ["Ge", 0.2464, 0.4976, 0.3628], ["Si", 0.4999, 0.2541, 0.3603], ["Ge", 0.7533, 0.0017, 0.3599], ["Si", 0.4937, 0.7498, 0.3579], ["Ge", 0.7453, 0.4923, 0.3599], ["Si", 0.1236, 0.1264, 0.3148], ["Si", 0.3764, 0.3736, 0.3148], ["Si", 0.1236, 0.6264, 0.3148], ["Si", 0.3764, 0.8736, 0.3148], ["Si", 0.6236, 0.1264, 0.3148], ["Si", 0.8764, 0.3736, 0.3148], ["Si", 0.6236, 0.6264, 0.3148], ["Si", 0.8764, 0.8736, 0.3148], ["Si", 0.9986, 0.0014, 0.2708], ["Si", 0.2514, 0.2486, 0.2708], ["Si", 0.9986, 0.5014, 0.2708], ["Si", 0.2514, 0.7486, 0.2708], ["Si", 0.4986, 0.0014, 0.2708], ["Si", 0.7514, 0.2486, 0.2708], ["Si", 0.4986, 0.5014, 0.2708], ["Si", 0.7514, 0.7486, 0.2708], ["Ge", 0.1236, 0.3736, 0.2258], ["Si", 0.3764, 0.1264, 0.2258], ["Ge", 0.1236, 0.8736, 0.2258], ["Si", 0.3764, 0.6264, 0.2258], ["Ge", 0.6236, 0.3736, 0.2258], ["Si", 0.8764, 0.1264, 0.2258], ["Ge", 0.6236, 0.8736, 0.2258], ["Si", 0.8764, 0.6264, 0.2258], ["Si", 0.9986, 0.2486, 0.1799], ["Ge", 0.2514, 0.0014, 0.1799], ["Si", 0.9986, 0.7486, 0.1799], ["Ge", 0.2514, 0.5014, 0.1799], ["Si", 0.4986, 0.2486, 0.1799], ["Ge", 0.7514, 0.0014, 0.1799], ["Si", 0.4986, 0.7486, 0.1799], ["Ge", 0.7514, 0.5014, 0.1799], ["Si", 0.1236, 0.1264, 0.1349], ["Si", 0.3764, 0.3736, 0.1349], ["Si", 0.1236, 0.6264, 0.1349], ["Si", 0.3764, 0.8736, 0.1349], ["Si", 0.6236, 0.1264, 0.1349], ["Si", 0.8764, 0.3736, 0.1349], ["Si", 0.6236, 0.6264, 0.1349], ["Si", 0.8764, 0.8736, 0.1349], ["Si", 0.0007, 0.998, 0.0903], ["Si", 0.2548, 0.2448, 0.0893], ["Si", 0.9991, 0.4958, 0.091], ["Si", 0.2496, 0.754, 0.0917], ["Si", 0.5003, 0.9982, 0.0886], ["Si", 0.7519, 0.2511, 0.0893], ["Si", 0.5068, 0.4919, 0.0929], ["Si", 0.7533, 0.7507, 0.0902], ["Ge", 0.124, 0.3684, 0.0456], ["Si", 0.3791, 0.1213, 0.0411], ["Ge", 0.121, 0.8709, 0.0426], ["Si", 0.3864, 0.6266, 0.0556], ["Ge", 0.6231, 0.3717, 0.0411], ["Si", 0.884, 0.1288, 0.0464], ["Ge", 0.6294, 0.8731, 0.0422], ["Si", 0.8799, 0.6256, 0.0467], ["Si", 0.0189, 0.2294, 0.9994], ["Ge", 0.2289, 0.0117, 0.9936], ["Si", 0.0245, 0.7166, 0.001], ["Ge", 0.2504, 0.5198, 0.0111], ["Si", 0.524, 0.2218, 0.9969], ["Ge", 0.7469, 0.0234, 0.9981], ["Si", 0.5115, 0.7232, 0.0062], ["Ge", 0.7307, 0.5326, 0.9989], ["Hf", 0.7092, 0.9981, 0.7877], ["Hf", 0.7566, 0.6396, 0.7602], ["Ga", 0.9381, 0.6521, 0.9092], ["O", 0.4932, 0.5397, 0.6716], ["Hf", 0.1397, 0.5358, 0.5992], ["O", 0.1099, 0.9223, 0.7238], ["O", 0.8269, 0.4666, 0.7705], ["O", 0.7834, 0.7482, 0.8868], ["O", 0.1247, 0.8573, 0.8149], ["O", 0.1202, 0.0969, 0.8154], ["O", 0.8173, 0.2081, 0.8868], ["O", 0.9566, 0.9871, 0.497], ["Hf", 0.929, 0.977, 0.7148], ["Ga", 0.1723, 0.8381, 0.5539], ["Ga", 0.6919, 0.927, 0.6647], ["Ga", 0.4944, 0.7019, 0.6901], ["Hf", 0.2086, 0.7001, 0.8337], ["O", 0.4917, 0.8331, 0.5613], ["O", 0.2958, 0.0289, 0.6674], ["O", 0.9938, 0.9278, 0.8812], ["Hf", 0.5386, 0.7414, 0.8098], ["O", 0.3753, 0.6575, 0.8034], ["Hf", 0.3928, 0.4643, 0.7975], ["O", 0.5525, 0.1031, 0.7723], ["Hf", 0.9125, 0.8277, 0.8294], ["O", 0.3109, 0.4809, 0.9597], ["O", 0.7378, 0.9645, 0.7226], ["O", 0.3169, 0.4627, 0.7329], ["Ga", 0.9248, 0.3006, 0.6212], ["O", 0.5496, 0.9238, 0.8176], ["O", 0.0306, 0.5085, 0.9204], ["O", 0.274, 0.3144, 0.7999], ["O", 0.5513, 0.9255, 0.9136], ["O", 0.7799, 0.2382, 0.5014], ["Ga", 0.2336, 0.8754, 0.6812], ["Hf", 0.8671, 0.3059, 0.7364], ["O", 0.7102, 0.9686, 0.5511], ["O", 0.2636, 0.495, 0.5554], ["O", 0.7332, 0.8053, 0.7964], ["O", 0.8095, 0.6501, 0.7007], ["O", 0.4548, 0.987, 0.4916], ["O", 0.806, 0.7894, 0.4782], ["O", 0.6456, 0.5932, 0.8171], ["Hf", 0.165, 0.9954, 0.8775], ["O", 0.7522, 0.5259, 0.6212], ["O", 0.8541, 0.5421, 0.8646], ["O", 0.609, 0.6345, 0.9802], ["O", 0.3196, 0.0403, 0.7655], ["O", 0.8652, 0.8983, 0.655], ["Hf", 0.1849, 0.0888, 0.615], ["O", 0.9878, 0.3581, 0.8507], ["O", 0.0279, 0.6908, 0.8582], ["O", 0.6899, 0.3908, 0.8792], ["O", 0.1315, 0.1236, 0.4657], ["Ga", 0.5833, 0.2515, 0.7466], ["Hf", 0.6715, 0.5744, 0.8812], ["O", 0.0323, 0.1783, 0.6185], ["O", 0.2133, 0.9939, 0.5619], ["O", 0.1613, 0.5406, 0.8095], ["O", 0.2621, 0.764, 0.5045], ["O", 0.5284, 0.338, 0.6304], ["O", 0.2534, 0.9548, 0.9363], ["O", 0.0657, 0.1453, 0.8942], ["O", 0.228, 0.4599, 0.6452], ["O", 0.5742, 0.7029, 0.7438], ["Hf", 0.4059, 0.2964, 0.8927], ["O", 0.9092, 0.9568, 0.7798], ["O", 0.2274, 0.2538, 0.7009], ["O", 0.1121, 0.6281, 0.4643], ["O", 0.7797, 0.9805, 0.853], ["O", 0.6792, 0.4258, 0.5486], ["Hf", 0.8481, 0.8762, 0.5299], ["Hf", 0.8185, 0.5308, 0.5545], ["O", 0.3021, 0.2182, 0.5982], ["O", 0.9404, 0.2918, 0.9607], ["O", 0.4127, 0.7767, 0.9723], ["Ga", 0.6882, 0.2563, 0.5504], ["O", 0.9246, 0.6808, 0.7852], ["Hf", 0.3693, 0.6346, 0.545], ["O", 0.7665, 0.2461, 0.6062], ["O", 0.4656, 0.2719, 0.9518], ["O", 0.5393, 0.1648, 0.5514], ["O", 0.6065, 0.7855, 0.6503], ["Ga", 0.1898, 0.3537, 0.7468], ["O", 0.612, 0.0567, 0.6446], ["O", 0.5375, 0.3877, 0.7749], ["O", 0.9409, 0.1491, 0.7165], ["O", 0.5148, 0.6061, 0.5861], ["O", 0.7569, 0.2051, 0.7908], ["O", 0.4439, 0.5442, 0.4963], ["O", 0.1175, 0.1289, 0.9821], ["Ga", 0.3363, 0.1278, 0.7129], ["O", 0.344, 0.767, 0.6959], ["O", 0.5272, 0.7054, 0.8776], ["Ga", 0.6112, 0.7491, 0.5892], ["Hf", 0.9763, 0.5145, 0.8117], ["O", 0.9133, 0.3887, 0.6761], ["Ga", 0.1982, 0.5196, 0.9187], ["O", 0.3296, 0.906, 0.8536], ["Ga", 0.1605, 0.9813, 0.7763], ["O", 0.7826, 0.5184, 0.9424], ["O", 0.2228, 0.7042, 0.587], ["Ga", 0.5474, 0.9832, 0.5409], ["O", 0.9594, 0.7532, 0.9556], ["Ga", 0.6401, 0.2169, 0.649], ["Ga", 0.3798, 0.2185, 0.5474], ["O", 0.9685, 0.4413, 0.5869], ["Hf", 0.4079, 0.8219, 0.9107], ["O", 0.0006, 0.8183, 0.5644], ["Ga", 0.8749, 0.5512, 0.6611], ["O", 0.7636, 0.7122, 0.564], ["O", 0.2304, 0.3661, 0.8898], ["O", 0.7038, 0.2711, 0.704], ["O", 0.626, 0.1143, 0.4561], ["O", 0.9199, 0.5244, 0.4994], ["Hf", 0.8814, 0.3799, 0.9071], ["O", 0.1165, 0.9017, 0.6388], ["O", 0.3051, 0.1459, 0.8675], ["Hf", 0.3728, 0.3914, 0.6746], ["O", 0.3135, 0.2612, 0.4968], ["O", 0.2627, 0.6705, 0.8941], ["O", 0.5331, 0.1906, 0.8547], ["Hf", 0.1396, 0.2605, 0.8468], ["Ga", 0.6937, 0.2492, 0.8468], ["Ga", 0.7089, 0.8977, 0.9022], ["O", 0.1409, 0.6298, 0.99], ["O", 0.8048, 0.9889, 0.9425], ["O", 0.0337, 0.3677, 0.7646], ["Ga", 0.9021, 0.068, 0.896], ["O", 0.4473, 0.4445, 0.8602], ["O", 0.6369, 0.6286, 0.4601], ["O", 0.0004, 0.6431, 0.6351], ["Hf", 0.4287, 0.0601, 0.822], ["Ga", 0.9833, 0.8078, 0.6254], ["O", 0.6341, 0.1322, 0.9827], ["O", 0.4607, 0.2346, 0.703], ["Ga", 0.5895, 0.4905, 0.621]]}, "definitions": "The barrier for holes is the channel's valence edge less the insulator's, and that for electrons is the insulator's conduction edge less the channel's. By our own rule, the glass's valence edge passes over one filled level for every 20 anions, which in oxides usually puts it 0.2 to 0.7 eV under the highest, and with nitrogen can put it further. Its conduction edge passes over up to as many empty levels that are spread over fewer than ten atoms.", "run_times": ["r²SCAN and HSE06 on the channel's crystal in our DFT code (8 atoms): 120 s on 16 vCPUs (Intel Xeon).", "melt, quench and vibrations of the glass with PET-MAD, 6 runs (110 atoms): 1,076 to 1,685 s each on 4 vCPUs (Intel Xeon).", "r²SCAN relaxation of the glass in our DFT code, 6 runs (110 atoms): 216 to 539 s each on 16 vCPUs (AMD EPYC).", "levels of the glass in our DFT code, once with HSE06 and twice with dielectric-dependent PBE0, 6 runs (110 atoms): 463 to 854 s each on 16 vCPUs (AMD EPYC, Intel Xeon).", "melt and quench of the insulator on the channel with PET-MAD, 10 runs (225 atoms): 905 to 1,624 s each on 16 vCPUs (AMD EPYC, Intel Xeon).", "r²SCAN relaxation of the stack in our DFT code, 10 runs (225 atoms): 192 to 429 s each on 16 vCPUs (AMD EPYC, Intel Xeon)."]}